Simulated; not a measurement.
{"formula": "Ba2SrB6O12", "space_group": "R-3c", "property": "band gap", "method": {"name": "HSE06, without phonons or spin–orbit coupling, but for the values that name the coupling", "program": "dft"}, "notes": ["HSE06's band edges were sought on its k-mesh, at points where the ground state's bands lie at or near their edges, and where its own levels pointed to a narrower gap. So a place that symmetry doesn't fix is usually taken from those bands, and is only rough.", "Coordinates of k are in the reciprocal axes of the conventional cell."], "values": {"band_gap_eV": 6.49, "gap_type": "indirect", "valence_top_at": "near k = (0.32, 0.33, 0.81)", "conduction_bottom_at": "Γ", "least_direct_gap_eV": 6.66, "least_direct_gap_at": "Γ", "band_gap_with_spin_orbit_eV": 6.49}, "structure": {"cell": {"a": 7.206, "c": 37.129}, "sites": [["Ba", "12c", 0, 0, 0.148], ["Sr", "6a", 0, 0, 0.25], ["B", "36f", 0.0398, 0.2146, 0.4599], ["O", "36f", 0.0063, 0.2612, 0.7954], ["O", "36f", 0.0381, 0.2077, 0.5412]], "relaxed_in": "r²SCAN", "starting_structure": "a guess, made by putting other elements into another crystal's structure, and relaxing or resizing it with learned potentials"}, "ground_state": {"method": "r²SCAN", "program": "dft", "energy_above_hull_meV_per_atom": 2, "band_gap_eV": 5.37, "magnetic_order": "none"}, "notes_on_the_results": {"notes": ["Spin–orbit coupling doesn't change the gap in r²SCAN on this structure, and so is taken not to change HSE06's."], "on_the_method": {"known_error": "In our tests on 19 crystals other than halides to which it gave over 6 eV, HSE06 missed the measured gap, mostly an edge of absorption, by 0.65 eV on average, and was usually too narrow."}}, "run_times": {"this_property": ["HSE06 single point with band energies (42 atoms, 16 k-points, bands at 3 k-points): 46 s on 16 vCPUs (AMD EPYC).", "r²SCAN+SOC single point with band energies (42 atoms, 25 k-points, with a search for the band edges over many further k-points): 42 s on 16 vCPUs (AMD EPYC).", "Together these used 23 vCPU-minutes.", "Of these, the runs added for a study of the band edges with spin–orbit coupling (methods run: r²SCAN+SOC) used 11 vCPU-minutes.", "A calculation may also rest on runs that weren't added for it."]}}